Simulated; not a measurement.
{"formula": "CuAg14In", "space_group": "Amm2", "property": "Bader charges", "method": {"name": "r²SCAN, with Bader's analysis of the density", "program": "our DFT code", "known_error": "In our tests on over 100 crystals, our DFT code's and VASP's mean charges of an element differed by 0.01 e in the median, and by about 0.3 e at most, in perchlorates, where our DFT code's match a calculation with all the electrons."}, "notes": ["Sites are numbered by element in the order of the structure's list, and are given only where an element's atoms differ by 0.05 e or more.", "A Bader charge is not an oxidation state: in a salt it's usually smaller, and in an alloy it also counts how the atoms share the space.", "Our own script averages the atoms' charges, and gives any maximum of the density on a bond between two like atoms of a non-metal or metalloid to those atoms.", "Electrons between the atoms, as in an electride, count as an atom's unless the density has a maximum there."], "structure": {"cell": {"a": 9.463, "b": 5.776, "c": 10.073}, "sites": [["Cu", "2a", 0, 0, 0], ["Ag", "2b", 0.5, 0, 0.1668], ["Ag", "2b", 0.5, 0, 0.668], ["Ag", "4c", 0.2461, 0, 0.8354], ["Ag", "4c", 0.2534, 0, 0.3324], ["Ag", "4d", 0, 0.2482, 0.2485], ["Ag", "4e", 0.5, 0.249, 0.9181], ["Ag", "8f", 0.2479, 0.2465, 0.083], ["In", "2a", 0, 0, 0.4979]], "relaxed_in": "r²SCAN", "starting_structure": "a calculated one from the Alexandria database"}, "values": {"mean_charges_e": {"Cu": 0.05, "Ag": -0.04, "In": 0.44}, "charges_of_unlike_sites_e": {"Ag1": -0.01, "Ag2": 0.0, "Ag3": -0.01, "Ag4": -0.03, "Ag5": -0.1, "Ag6": 0.0, "Ag7": -0.05}, "mean_basin_volumes_Å3": {"Cu": 14.3, "Ag": 17.4, "In": 17.8}}, "ground_state": {"method": "r²SCAN", "program": "our DFT code", "energy_above_hull_meV_per_atom": 25, "magnetic_order": "none"}, "run_times": {"this_property": ["Our DFT code, r²SCAN single point with Bader charges (16 atoms, 864 k-points): 45 s on 16 vCPUs (AMD EPYC)."]}}